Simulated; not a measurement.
{"formula": "BaZn(CO3)F2", "space_group": "P6_3/m", "property": "point defect", "of": {"defect": "N on O's site"}, "method": {"name": "DD-RSH-CAM supercell at one k-point, with the atoms held where r²SCAN left them after a search in PBEsol, and corrected for its size", "program": "VASP 6.6.1, with our DFT code for the band gap and the permittivities, and pydefect 0.10.1 for the correction", "known_error": "Four deep acceptors' levels were 0.4 to 1.2 eV deeper than measured."}, "notes": ["Charges from +1 to −1 were calculated, in a supercell of 64 atoms whose images lie 9.7 Å apart. There, at one mean-value k-point, away from Γ, VASP relaxed nine defect structures with PBEsol, and then, with r²SCAN, the best at each charge that the defect held. A relaxation stops, often at its first step in the second functional, once it is predicted to gain under 4 meV more in the first or 8 meV in the second, and that gain is counted. One that runs out of steps may have up to 50 meV left. The size correction (after Kumagai and Oba) uses a static permittivity of 7.8 to 11.6 by axis.", "Only the nearest neighbours are listed, so longer bonds may be left out.", "In our tests on nine oxides of Zn, Cd or main-group metals, DD-RSH-CAM's gap was always wider than the measured one, by 0.7 eV on average. So this gap may be too wide, and levels may lie nearer one edge or both than is given.", "The remaining notes are on the crystal's structure and ground state.", "The gap in r²SCAN is typically 20 to 30% too narrow, by our tests."], "caution": "Some of these results are doubtful; see the notes after them.", "values": {"host_band_gap_eV": 9.88, "stable_charges": null, "transition_levels": [{"charges": "+1/0", "above_valence_band_eV": null, "below_conduction_band_eV": null}, {"charges": "0/-1", "above_valence_band_eV": 4.77, "below_conduction_band_eV": 5.11}]}, "structure": {"cell": {"a": 4.853, "c": 9.812}, "sites": [["Ba", "2b", 0, 0, 0], ["Zn", "2c", "1/3", "2/3", 0.25], ["C", "2d", "2/3", "1/3", 0.25], ["O", "6h", 0.3777, 0.1036, 0.25], ["F", "4f", "1/3", "2/3", 0.0456]], "relaxed_in": "r²SCAN", "starting_structure": "a measured one from the Crystallography Open Database"}, "ground_state": {"method": "r²SCAN", "program": "our DFT code", "energy_above_hull_meV_per_atom": 0, "magnetic_order": "none"}, "notes_on_the_results": {"notes": ["VASP then ran DD-RSH-CAM on three of the defect's structures and on the perfect cell, with the atoms held. Those are the states that were stable in r²SCAN or might become so, and the hybrid hasn't tested any other charge. The valence-band top is the perfect cell's highest level, moved by r²SCAN's step from its k-point to the true top, and the gap of 9.9 eV is DD-RSH-CAM's by our DFT code. DD-RSH-CAM's share of exact exchange falls from 100% at short range to 36% at long range, which is the inverse of the crystal's electronic permittivity, and is half way between at 0.3 Å.", "The study in r²SCAN has these doubts. At a charge of +1, but for the move of the valence-band top to HSE06's, holes are bound hardly more deeply than in the perfect crystal, if at all, and may lie on the host. So that charge isn't counted. Whether a charge more positive than 0 is stable isn't known, since that turns on an energy that this method can't give. The hybrid ran only on its structures, so a level beside a charge of +1 isn't settled here either.", "As the Fermi level rises through the gap, the defect's charge seems to go from +1 to 0, then −1. (+1/0) isn't settled, and came out 1.11 eV above the valence-band top and 8.77 eV below the conduction-band bottom. (0/−1) lies 4.77 eV above the valence-band top and 5.11 eV below the conduction-band bottom.", "Counting from the valence-band top, the study from r²SCAN's energies, in HSE06's gap of 7.1 eV, has (+1/0) at 0.64 eV; (0/−1) at 2.82 eV. That puts (+1/0) 6.51 eV and (0/−1) 4.33 eV below HSE06's conduction-band bottom. Not all of that study's levels are settled.", "At a charge of −1, it has 1 C at 1.29 Å and 1 Zn at 1.95 Å, where O had 1 C at 1.28 Å and 1 Zn at 2.02 Å. At a charge of 0, with one unpaired electron and 71% of the atoms' spin on one N, it has 1 C at 1.30 Å and 1 Zn at 2.01 Å, where O had 1 C at 1.28 Å and 1 Zn at 2.02 Å. At a charge of +1, it has 1 C at 1.29 Å and 1 Zn at 2.06 Å, where O had 1 C at 1.28 Å and 1 Zn at 2.02 Å.", "At a charge of +1, DD-RSH-CAM leaves a force of 3.2 eV/Å, net of any in the perfect cell, on an atom, so that state might gain up to some tenths of an eV by relaxing."]}, "run_times": {"this_property": ["Our DFT code, r²SCAN DFPT permittivity and Born charges with their ground state (16 atoms, 75 k-points, further k-points of its own for the field's response): 8 s on 16 vCPUs (AMD EPYC).", "Our DFT code, RPA@r²SCAN dielectric matrix at one q-point with its ground state (16 atoms, 4 k-points, 835 empty bands, 150 eV screening cutoff): 12 s on 16 vCPUs (AMD EPYC).", "Our DFT code, DD-RSH-CAM single point (16 atoms, 32 k-points): 29 s on 16 vCPUs (AMD EPYC).", "Our DFT code, DD-RSH-CAM's screened stand-in single point with band energies (16 atoms, 32 k-points, bands at 1 k-point): 31 s on 16 vCPUs (AMD EPYC).", "Our DFT code, r²SCAN single point (16 atoms, 75 k-points): 8 s on 4 vCPUs (AMD EPYC).", "Our DFT code, HSE06 single point with band energies (16 atoms, 32 k-points, bands at 1 k-point): 26 s on 16 vCPUs (AMD EPYC).", "Our DFT code, r²SCAN single point with band energies (16 atoms, 108 k-points, bands at 4 k-points): 12 s on 4 vCPUs (AMD EPYC).", "Our DFT code, r²SCAN DFPT Γ-point phonons, permittivity and Born charges with their ground state (16 atoms, 75 k-points, further k-points of its own for the field's response): 21 s on 16 vCPUs (AMD EPYC).", "pydefect, finite-size charge corrections, 10 runs: 2 to 3 s each on 4 vCPUs (AMD EPYC), summing to 28 s.", "Its runs, timed or not, include those on the perfect crystal, and the semilocal search for the defect's structures."]}}